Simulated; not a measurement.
{"what": "the O 1s and Hf 4f XPS lines at a defect", "defect": "interstitial H", "place": "2.3 Å into the monoclinic HfO₂ from interface 2, monoclinic HfO₂(001) over amorphous SiO₂", "stack": "monoclinic HfO₂(001) on amorphous SiO₂", "series": ["XPS lines: interstitial H in a stack of monoclinic HfO₂(001) on amorphous SiO₂, by its depth at interface 2, monoclinic HfO₂(001) over amorphous SiO₂"], "model": "The clean cell has 267 atoms and is 11.5 × 11.6 Å in the plane. It repeats 13 Å of monoclinic HfO₂ and 14 Å of amorphous SiO₂, with no vacuum. The periodic stack has 13 Å of monoclinic HfO₂(001), at its own lattice, and 14 Å of amorphous SiO₂, with two abrupt interfaces and no hydrogen. The glass was melted and quenched between the crystal's faces, with springs to keep the crystal whole, on the learned potential NEP89, and then annealed on the learned potential PET-MAD, while a restraint kept the layers from polarising along the normal. This one was chosen from 8 that r²SCAN relaxed, by their energies, gaps, built-in fields and odd coordinations. r²SCAN aged it by keeping whichever of 377 local disturbances lowered it, and relaxed its atoms and its period. It is one model of many possible local structures.", "method": "XPS binding energies by ΔSCF in VASP 6.6.1, with plane waves to 420 eV and PAW potentials, in the screened hybrid HSE06, the meta-GGA r²SCAN and the GGA PBEsol, each self-consistent. A binding energy is the total energy with one core electron taken from one atom, less the ground state's, with the atoms held. The valence electrons relax about the hole. The hole is spherical and has no spin, and the other core electrons are frozen, so there are no multiplets, spin–orbit splittings, satellites or widths. The structures were relaxed beforehand in our DFT code's HSE06. The runs have the one k-point (¼, ¼, ¼). The electron leaves the cell, and the hole's periodic images are removed by this study's own solution of Komsa and Pasquarello's model, with the layers' calculated optical permittivities. That leaves a lone hole at its nearest interface, with the thick layer on each side going on for ever, and with any layer of under 8.5 Å between them as it is. No layer has free carriers. The defect has the lowest form that a search found near its site, from starts that were built by rule or proposed by learned potentials. It's named as it was built, and its bonds show what it became. Only a few of the added and near atoms have a hole. Most near ones were picked for a bond to an added atom or for the largest change of their potential in our DFT code, so they aren't typical. Each charge has the spin that a search for lower electronic states found in our DFT code, and keeps it with the hole. Of the charges that stayed at the defect, those given are up to three that HSE06 has lowest as the Fermi level crosses the gap of monoclinic HfO₂, with the one at its top, and the neutral one of a bare O vacancy. None under −4 was tried, and those over +4 only for some impurities and added protons. The defect's own images are removed by that model too, with static permittivities, and its cell is lined up with the clean stack at the far atoms. The PAW files are H, Hf_sv_GW, O and Si_GW. VASP's warning from BRMIX comes once, as a charged cell's run starts from neutral atoms' densities, and is harmless there. Where mixing didn't settle, a run went on by direct minimisation, and any error from FEXCP is that first try's.", "known_errors": "Against measurements, this study's HSE06 values (r²SCAN's at metals) were off on average by 0.32 eV (28.4%) in 55 shifts of atoms at interfaces or defects (with the right sign in 50 of the 51 of 0.3 eV or more), 0.33 eV (12.1%) in 16 shifts between layers (with the right sign in 16 of the 16 of 0.3 eV or more) and 0.42 eV (42% of a typical shift of 1 eV) in 38 lines counted from another element's or from a metal's Fermi level. Our marks are 25% with nine right signs in ten for each of the first two groups, and 0.5 eV for the third. By those, the first misses. Without GeO₂'s values, whose miss led us to change Ge's PAW file, the first group was 0.29 eV (26.6%) off, and the first misses. 49 more measured values have no calculated one. A measured peak's assignment to a bonding is itself often inferred, and some were measured on another shell, as Ga's and Ge's 3d. Of the shifts in the first two groups, O's 12 were 0.50 eV (32.1%) off. As a test of the frozen core, HSE06's shifts between gas molecules were set against all-electron ΔSCF in PySCF: O 1s was, on average over 15 shifts, 0.02 eV (1%) off; Hf 4f was, on average over 3 shifts, 0.29 eV (21%) too large. In r²SCAN, a cell of twice the area moved six shifts in three clean stacks by up to 0.04 eV (4% of a shift of 1 eV), and a 4 × 4 mesh of k-points by up to 0.01. A shift between two layers includes this model's interface dipole. Its error can only be judged from the band offsets, which have the functional's own error too. In our DFT code's HSE06 its barrier for holes from monoclinic HfO₂ into amorphous SiO₂, as a mean over its interfaces, is 0.44 eV (43%) under the median of 2 laboratories' measurements. Over this study's defects the size checks average 0.02, 0.03 and 0.07 eV at charges 0, ±1 and ±2 (about 9, 3 and 6% of the initial-state changes), though far-reaching forms have none. At ±3 and ±4, where few have one, the correction for the defect's images averages 0.4 eV (25%). No higher charge has one, so those are the least sure. ", "conventions": "A shift is positive where the binding energy is higher, and counts from a layer's mean line in the clean stack: O 1s and Hf 4f from that of the monoclinic HfO₂. A mean line is that of the layer's regular inner atoms, with their mean initial state and the mean screening of up to three of them. A shift's initial-state part is that of the core's Kohn–Sham level in the ground state, and its final-state part is the rest, which comes from how the hole is screened. Each binding energy is calculated as a difference from the same line in a gas, and put on an absolute scale by the measured O 1s at 539.9 eV in H₂O (as given in Huang, J. Chem. Theory Comput., 20, 7990, 2024). A shift uses no measured value. The valence edge of monoclinic HfO₂ is its bulk's, at the layer's middle in the clean stack, in each functional's own bands, and a crystal's includes spin–orbit coupling. Its distance from this cell's last filled level is our DFT code's, with r²SCAN's for PBEsol. A measurement from the Fermi level is higher by that level's height over the edge. An IAO charge is an atom's charge in our DFT code's intrinsic atomic orbitals, in HSE06, without the hole. Atoms keep their numbers in the clean stack. A depth counts from the plane that divides two layers, which an interface's own atoms can lie on either side of. Interface 1 is monoclinic HfO₂(001) under amorphous SiO₂. Interface 2 is monoclinic HfO₂(001) over amorphous SiO₂. Added atoms follow the last. A change is an atom's binding energy with the defect, less its own in the clean stack. Places in Å count from the defect's centre, with z across the layers. A size check is what a cell of twice the area, relaxed again, would add to a line's initial-state part, going by the potential at that atom in our DFT code's HSE06. The values don't include it.", "mean_lines_of_the_clean_stack": [{"line": "Hf 4f", "layer": "monoclinic HfO₂", "inner_atoms": 30, "of_which_a_hole_counts_in_the_mean": 3, "shift_eV": "the zero", "Hf 4f binding energy from the valence edge of monoclinic HfO₂, less that of gaseous HfF₄ from the vacuum, eV": {"HSE06": -11.63, "r²SCAN": -10.85, "PBEsol": -10.58}, "standard_deviation_of_their_initial_state_shifts_in_PBEsol_eV": 0.09, "slope_of_the_layer's_initial_state_shifts_along_z_in_PBEsol_eV_per_nm": 0.04, "part of the line that is screening by the other layers, in the continuum model, eV": 0.05}, {"line": "O 1s", "layer": "monoclinic HfO₂", "inner_atoms": 50, "of_which_a_hole_counts_in_the_mean": 3, "shift_eV": "the zero", "O 1s binding energy from the valence edge of monoclinic HfO₂, eV": {"HSE06": 527.41, "r²SCAN": 528.12, "PBEsol": 528.53}, "standard_deviation_of_their_initial_state_shifts_in_PBEsol_eV": 0.21, "slope_of_the_layer's_initial_state_shifts_along_z_in_PBEsol_eV_per_nm": 0.04, "part of the line that is screening by the other layers, in the continuum model, eV": 0.05}, {"line": "O 1s", "layer": "amorphous SiO₂", "inner_atoms": 38, "of_which_a_hole_counts_in_the_mean": 3, "shift_eV": {"HSE06": 1.82, "r²SCAN": 1.88, "PBEsol": 1.8}, "O 1s binding energy from the valence edge of monoclinic HfO₂, eV": {"HSE06": 529.23, "r²SCAN": 530.0, "PBEsol": 530.33}, "standard_deviation_of_their_initial_state_shifts_in_PBEsol_eV": 0.17, "slope_of_the_layer's_initial_state_shifts_along_z_in_PBEsol_eV_per_nm": 0.07, "part of the line that is screening by the other layers, in the continuum model, eV": -0.1}], "the_same_atoms_in_the_clean_stack": [{"atom": "O131", "place": "0.8 Å into the monoclinic HfO₂ from interface 2", "bonds_angstrom": {"Hf7": 1.913, "Hf4": 1.932}, "bond_angles_degrees": [136], "iao_charge": -0.69, "O 1s shift, eV": {"HSE06": -0.48, "r²SCAN": -0.42, "PBEsol": -0.43}, "parts_of_PBEsol's_shift_eV": {"initial_state": -0.54, "final_state": 0.11}}, {"atom": "Hf19", "place": "4.0 Å into the monoclinic HfO₂ from interface 2", "bonds_angstrom": {"O95": 2.017, "O107": 2.079, "O84": 2.086, "O55": 2.15, "O77": 2.158, "O113": 2.277, "O69": 2.32}, "iao_charge": 1.55, "Hf 4f shift, eV": {"HSE06": -0.1, "r²SCAN": -0.09, "PBEsol": -0.09}, "parts_of_PBEsol's_shift_eV": {"initial_state": -0.11, "final_state": 0.02}}, {"atom": "Hf7", "place": "1.7 Å into the monoclinic HfO₂ from interface 2", "bonds_angstrom": {"O131": 1.913, "O125": 2.001, "O99": 2.081, "O258": 2.106, "O103": 2.183, "O119": 2.192}, "iao_charge": 1.5, "Hf 4f shift, eV": {"HSE06": -0.35, "r²SCAN": -0.33, "PBEsol": -0.31}, "parts_of_PBEsol's_shift_eV": {"initial_state": -0.49, "final_state": 0.18}}], "with_the_defect": [{"charge": "+1", "net_spin_moment_mu_B": 0, "Fermi levels at which our DFT code's HSE06 has it lowest of the charges that stayed at the defect, in eV over the valence edge of monoclinic HfO₂ where that layer comes nearest, in a gap of 5.68 eV": [0.0, 4.33], "place": "0.2 Å into the monoclinic HfO₂ from interface 2", "new_bonds_angstrom": {"O131–H268": 0.98}, "atoms_with_a_hole": [{"atom": "O131", "which": "bonded to the added H", "place": "0.7 Å into the monoclinic HfO₂ from interface 2", "bonds_angstrom": {"H268": 0.981, "Hf7": 2.042, "Hf4": 2.166}, "bond_angles_degrees": [102, 124, 131], "iao_charge": -0.74, "O 1s shift, eV": {"HSE06": 1.85, "r²SCAN": 1.86, "PBEsol": 1.68}, "parts_of_PBEsol's_shift_eV": {"initial_state": 0.88, "final_state": 0.8}, "change_eV": {"HSE06": 2.34, "r²SCAN": 2.29, "PBEsol": 2.11}, "parts_of_PBEsol's_change_eV": {"initial_state": 1.42, "final_state": 0.69}, "size_check_eV": -0.06}, {"atom": "Hf19", "which": "6.5 Å from the defect's centre", "place": "4.1 Å into the monoclinic HfO₂ from interface 2", "bonds_angstrom": {"O95": 2.025, "O84": 2.083, "O107": 2.086, "O55": 2.139, "O77": 2.154, "O113": 2.282, "O69": 2.308}, "iao_charge": 1.56, "Hf 4f shift, eV": {"HSE06": 0.1, "r²SCAN": 0.1, "PBEsol": 0.09}, "parts_of_PBEsol's_shift_eV": {"initial_state": 0.08, "final_state": 0.01}, "change_eV": {"HSE06": 0.2, "r²SCAN": 0.19, "PBEsol": 0.18}, "parts_of_PBEsol's_change_eV": {"initial_state": 0.19, "final_state": -0.01}, "size_check_eV": 0.0}, {"atom": "Hf7", "which": "2.7 Å from the defect's centre", "place": "1.7 Å into the monoclinic HfO₂ from interface 2", "bonds_angstrom": {"O125": 1.973, "O131": 2.042, "O99": 2.057, "O258": 2.1, "O103": 2.105, "O119": 2.188}, "iao_charge": 1.56, "Hf 4f shift, eV": {"HSE06": 0.47, "r²SCAN": 0.45, "PBEsol": 0.41}, "parts_of_PBEsol's_shift_eV": {"initial_state": 0.24, "final_state": 0.17}, "change_eV": {"HSE06": 0.82, "r²SCAN": 0.77, "PBEsol": 0.71}, "parts_of_PBEsol's_change_eV": {"initial_state": 0.72, "final_state": -0.01}, "size_check_eV": -0.04}], "near_atoms_angstrom": {"H268": [0.0, 0.0, 0.0], "O131": [-0.19, 0.83, 0.49], "O143": [0.55, -1.77, 0.1], "O203": [-2.13, 0.08, -1.04], "Hf4": [-2.32, 0.67, 0.83], "Hf7": [1.24, 1.92, 1.46], "O126": [-1.97, -1.2, 1.54], "Hf2": [2.2, -1.61, 1.03], "O230": [2.56, -0.01, -1.59], "O208": [0.42, -0.23, -2.99], "O119": [2.14, 0.07, 2.21], "O134": [-1.43, -2.19, -1.91], "Hf8": [-0.86, -2.89, 1.18], "Si188": [-2.36, -0.9, -2.24], "O102": [0.71, -2.1, 2.59], "Si182": [1.81, 0.55, -2.92], "O99": [0.26, 1.47, 3.21], "Hf19": [-1.63, -5.05, 3.81]}, "PBEsol's initial-state changes of the near atoms' lines, with no hole, eV": {"O131 1s": 1.42, "O143 1s": 0.54, "O203 1s": 0.29, "Hf4 4f": 0.67, "Hf7 4f": 0.72, "O126 1s": 0.32, "Hf2 4f": 0.33, "O230 1s": 0.28, "O208 1s": 0.25, "O119 1s": 0.33, "O134 1s": 0.25, "Hf8 4f": 0.37, "Si188 2p": 0.28, "O102 1s": 0.26, "Si182 2p": 0.25, "O99 1s": 0.32}}, {"charge": "−1", "net_spin_moment_mu_B": 0, "Fermi levels at which our DFT code's HSE06 has it lowest of the charges that stayed at the defect, in eV over the valence edge of monoclinic HfO₂ where that layer comes nearest, in a gap of 5.68 eV": [4.34, 5.68], "place": "4.2 Å into the monoclinic HfO₂ from interface 2", "new_bonds_angstrom": {"Hf5–O95": 2.16, "Hf14–H268": 2.07, "Hf19–H268": 2.06}, "broken_bonds_angstrom": {"Hf5–O239": 3.38, "Hf8–O212": 3.09}, "atoms_with_a_hole": [{"atom": "O131", "which": "5.1 Å from the defect's centre", "place": "1.0 Å into the monoclinic HfO₂ from interface 2", "bonds_angstrom": {"Hf7": 1.909, "Hf4": 1.95}, "bond_angles_degrees": [141], "iao_charge": -0.7, "O 1s shift, eV": {"HSE06": -0.76, "r²SCAN": -0.69, "PBEsol": -0.68}, "parts_of_PBEsol's_shift_eV": {"initial_state": -0.78, "final_state": 0.1}, "change_eV": {"HSE06": -0.28, "r²SCAN": -0.27, "PBEsol": -0.25}, "parts_of_PBEsol's_change_eV": {"initial_state": -0.24, "final_state": -0.01}, "size_check_eV": -0.06}, {"atom": "Hf19", "which": "bonded to the added H", "place": "4.0 Å into the monoclinic HfO₂ from interface 2", "bonds_angstrom": {"H268": 2.058, "O84": 2.082, "O95": 2.087, "O107": 2.116, "O55": 2.151, "O77": 2.247, "O113": 2.309, "O69": 2.48}, "iao_charge": 1.48, "Hf 4f shift, eV": {"HSE06": -0.26, "r²SCAN": -0.25, "PBEsol": -0.23}, "parts_of_PBEsol's_shift_eV": {"initial_state": -0.15, "final_state": -0.08}, "change_eV": {"HSE06": -0.17, "r²SCAN": -0.15, "PBEsol": -0.15}, "parts_of_PBEsol's_change_eV": {"initial_state": -0.04, "final_state": -0.11}, "size_check_eV": -0.03}, {"atom": "Hf7", "which": "6.0 Å from the defect's centre", "place": "1.7 Å into the monoclinic HfO₂ from interface 2", "bonds_angstrom": {"O131": 1.909, "O125": 1.999, "O99": 2.083, "O258": 2.113, "O119": 2.169, "O103": 2.197}, "iao_charge": 1.5, "Hf 4f shift, eV": {"HSE06": -0.5, "r²SCAN": -0.47, "PBEsol": -0.43}, "parts_of_PBEsol's_shift_eV": {"initial_state": -0.61, "final_state": 0.18}, "change_eV": {"HSE06": -0.15, "r²SCAN": -0.14, "PBEsol": -0.13}, "parts_of_PBEsol's_change_eV": {"initial_state": -0.12, "final_state": -0.01}, "size_check_eV": -0.06}], "near_atoms_angstrom": {"H268": [0.0, 0.0, 0.0], "Hf19": [-0.43, -2.0, -0.21], "Hf14": [-1.58, 1.2, -0.56], "O95": [-1.47, -0.74, -1.52], "O55": [-0.75, -1.31, 1.8], "O87": [-0.01, 2.34, 0.2], "O77": [1.55, -1.89, 0.83], "O66": [2.29, 0.6, 1.17], "O102": [2.09, 0.86, -1.41], "Hf28": [0.97, -0.45, 2.45], "O113": [1.18, -1.6, -1.82], "O126": [-0.6, 1.55, -2.42], "Hf8": [0.7, 0.09, -2.91], "Hf12": [2.83, -0.91, -0.49], "O71": [-2.96, 0.37, 0.93], "O60": [-0.02, 1.31, 2.87], "Hf18": [1.99, 2.54, -0.03], "O131": [1.07, 3.77, -3.25], "Hf7": [2.5, 4.8, -2.52]}, "PBEsol's initial-state changes of the near atoms' lines, with no hole, eV": {"Hf19 4f": -0.04, "Hf14 4f": 0.2, "O95 1s": -0.06, "O55 1s": -0.21, "O87 1s": -0.22, "O77 1s": -0.2, "O66 1s": -0.14, "O102 1s": 0.05, "Hf28 4f": -0.1, "O113 1s": 0.04, "O126 1s": 0.1, "Hf8 4f": -0.05, "Hf12 4f": -0.07, "O71 1s": -0.2, "O60 1s": -0.09, "Hf18 4f": -0.08}}], "agreement_of_the_functionals_on_the_changes": {"margin": 0.1, "all methods": {"on_each_atom's_sign": {"agree": 6, "disagree": 0}, "on_each_pair's_order": {"agree": 13, "disagree": 0, "too_close_to_tell": 2}}, "r²SCAN against HSE06": {"on_each_atom's_sign": {"agree": 6, "disagree": 0}, "on_each_pair's_order": {"agree": 14, "disagree": 0, "too_close_to_tell": 1}, "mean_difference": -0.0117, "mean_absolute_difference_as_percent_of_the_mean_size": 3.8, "mean_absolute_difference_in_changes_between_atoms_as_percent_of_their_mean_size": 3.3}, "PBEsol against HSE06": {"on_each_atom's_sign": {"agree": 6, "disagree": 0}, "on_each_pair's_order": {"agree": 13, "disagree": 0, "too_close_to_tell": 2}, "mean_difference": -0.0483, "mean_absolute_difference_as_percent_of_the_mean_size": 10.9, "mean_absolute_difference_in_changes_between_atoms_as_percent_of_their_mean_size": 10.5}}, "median minutes for one hole on 32 CPUs, with each functional starting from the last one's orbitals": {"PBEsol": 7.6, "r²SCAN": 8.7, "HSE06": 44.0}, "run_times": ["single points of the ground state in VASP, in PBEsol, then r²SCAN, then HSE06, 3 runs (267 to 268 atoms): 4,804 to 7,059 s each on 32 vCPUs (AMD EPYC, Intel Xeon).", "single points with a core hole in VASP, in PBEsol, then r²SCAN, then HSE06, 18 runs (267 to 268 atoms): 2,852 to 5,710 s each on 32 vCPUs (AMD EPYC, Intel Xeon)."]}